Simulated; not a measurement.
{"formula": "Ni2RhTe6", "space_group": "P-31m", "property": "relaxed structure and formation energy", "method": {"name": "r²SCAN+rVV10", "program": "dft", "known_error": "On layered crystals in our tests, it missed measured formation enthalpies by 0.08 eV per atom and volumes by 1.9% on average. Its competing phases and elements may have used one too. Put on one zero, their energies agreed within 0.13 meV per atom in nine of ten, but about one magnetic run in fifty ended in another state."}, "notes": ["A learned potential took the relaxation's first steps, and DFT finished it. No distortion of lower symmetry was looked for, except any that an order of spins or orbitals brings, so the crystal may be unstable against one.", "The values with spin–orbit coupling rest on a further run, with no atom moved. All the others leave it out.", "The hull is built from a list of measured and predicted phases of these elements, in the same method. Most of those were relaxed by a learned potential and then loosely by DFT, which in a few left the potential's cell as it was.", "In our tests the cohesive energies of 22 transition metals missed by 0.4 eV per atom on average, and a compound carries its elements' errors in proportion.", "The states at the Fermi level are averaged over about 0.1 eV.", "The formation energy is relative to ferromagnetic fcc Ni, fcc Rh and trigonal Te.", "Our list of phases has no other structure of this formula, so none was compared."], "structure": {"cell": {"a": 6.748, "c": 5.298}, "sites": [["Ni", "2c", "1/3", "2/3", 0], ["Rh", "1a", 0, 0, 0], ["Te", "6k", 0.3398, 0, 0.2454]], "relaxed_in": "r²SCAN+rVV10", "before_relaxation": {"source": "a calculated one from the Alexandria database", "space_group": "P-31m", "cell": {"a": 6.833, "c": 5.304}, "sites": [["Ni", "2c", "1/3", "2/3", 0], ["Rh", "1a", 0, 0, 0], ["Te", "6k", 0.34, 0, 0.245]]}}, "values": {"formation_energy_eV_per_atom": -0.323, "energy_above_hull_meV_per_atom": 0, "cohesive_energy_eV_per_atom": 3.73, "band_gap_eV": 0.0, "states_at_fermi_level_per_eV_per_atom": 0.4, "unenhanced_sommerfeld_coefficient_mJ_per_K2_per_mol_of_atoms": 0.93, "density_g_per_cm3": 7.84, "volume_Å3_per_atom": 23.22, "magnetic_order": "none", "formation_energy_with_spin_orbit_eV_per_atom": -0.319, "band_gap_with_spin_orbit_eV": 0.0, "states_at_fermi_level_with_spin_orbit_per_eV_per_atom": 0.39, "dimensions_of_bonding": 2, "is_polar": false, "nearest_neighbours_Å": {"Ni–Te": 2.58, "Rh–Te": 2.64}, "neighbours": {"Ni": "6 Te at 2.58 Å [NiTe₆ octahedron, angles 82 to 97°]", "Rh": "6 Te at 2.64 Å [RhTe₆ octahedron, angles 82 to 98°]", "Te": "2 Ni at 2.58 Å and 1 Rh at 2.64 Å"}, "shortest_distances_of_other_pairs_Å": {"Ni–Ni": 3.9, "Ni–Rh": 3.9}, "lowest_mixture_of_other_formulas": [{"formula": "NiTe2", "space_group": "P-3m1", "share_of_atoms": 0.667, "formation_energy_eV_per_atom": -0.245, "structure_is_from": "the Materials Project"}, {"formula": "RhTe2", "space_group": "C2/m", "share_of_atoms": 0.333, "formation_energy_eV_per_atom": -0.479, "structure_is_by_analogy": true}], "energy_above_that_mixture_meV_per_atom": 0}, "notes_on_the_results": {"notes": ["Through its 6 Te, Ni shares edges with 3 Ni and 3 Rh. Through its 6 Te, Rh shares edges with 6 Ni.", "The strongest bonds, judged by their lengths, form layers, and the shortest contact between those is Te–Te at 3.46 Å.", "The RhTe₂ in the mixture lies 24 meV per atom below a measured form, which is in space group Pa-3 (COD 4124648).", "The relaxed crystal is itself among the listed phases, one from Alexandria.", "No lower state came from starting with parallel or opposed spins."]}, "run_times": {"relaxation_and_ground_state": ["The learned potential PET-OMat, first guess at the structure, which DFT may not use (9 atoms): 7 s on 4 vCPUs (AMD EPYC).", "r²SCAN+rVV10 single point, 7 runs (9 atoms): from 7 s (80 k-points, spin-polarised) to 21 s (162 k-points, spin-polarised, light settings) on 4 vCPUs (AMD EPYC), summing to 86 s.", "r²SCAN+rVV10 single point, 4 runs (18 atoms, spin-polarised, light settings): from 9 s (81 k-points) to 33 s (96 k-points) on 16 vCPUs (AMD EPYC), summing to 85 s.", "r²SCAN+rVV10 relaxation, 2 runs (9 atoms, 5 steps): 10 s (640 k-points) and 13 s (252 k-points) on 16 vCPUs (AMD EPYC).", "r²SCAN+rVV10 single point with band energies (9 atoms, 288 k-points, bands at 157 k-points): 13 s on 16 vCPUs (AMD EPYC).", "r²SCAN+rVV10 single point with density of states (9 atoms, 96 k-points, 768-point k-mesh for the density of states): 9 s on 16 vCPUs (AMD EPYC).", "r²SCAN+rVV10+SOC single point with density of states (9 atoms, 96 k-points, 768-point k-mesh for the density of states): 23 s on 16 vCPUs (AMD EPYC).", "Together these used 47 vCPU-minutes."]}}